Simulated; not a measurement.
{"formula": "LaGaOS2", "space_group": "Pbcm", "property": "point defect", "of": {"defect": "S vacancy", "site": ["S", "4d", 0.3427, 0.5096, 0.25]}, "method": {"name": "HSE06 supercell at one k-point, with the atoms held where r²SCAN left them after a search in PBEsol, and corrected for its size", "program": "VASP 6.6.1, with our DFT code for the band gap and the permittivities, and pydefect 0.10.1 for the correction", "known_error": "Seven anion vacancies' levels were 0.5 eV from measured ones on average."}, "notes": ["The remaining notes are on the crystal's structure and ground state.", "A real form can lie above another if it is made at high pressure or temperature. DFT can also misrank two forms, as r²SCAN puts rutile above anatase, and hcp Co above bcc.", "The gap in r²SCAN is typically 20 to 30% too narrow, by our tests."], "caution": "Some of these results are doubtful; see the notes after them.", "values": {"host_band_gap_eV": 3.04, "stable_charges": [2, 0], "further_charges_may_be_stable": true, "transition_levels": [{"charges": "+2/0", "above_valence_band_eV": 1.62, "below_conduction_band_eV": 1.41}]}, "structure": {"cell": {"a": 5.791, "b": 11.51, "c": 5.574}, "sites": [["La", "4d", 0.1501, 0.1075, 0.25], ["Ga", "4d", 0.4815, 0.8351, 0.25], ["O", "4c", 0.3758, 0.25, 0], ["S", "4d", 0.0999, 0.8452, 0.25], ["S", "4d", 0.3427, 0.5096, 0.25]], "relaxed_in": "r²SCAN", "starting_structure": "a calculated one from the Materials Project"}, "ground_state": {"method": "r²SCAN", "program": "our DFT code", "energy_above_hull_meV_per_atom": 13, "magnetic_order": "none"}, "notes_on_the_results": {"notes": ["Charges from +2 to 0 were calculated, in a supercell of 80 atoms whose images lie 11.6 Å apart. There, at one mean-value k-point, away from Γ, VASP relaxed six defect structures with PBEsol, and then, with r²SCAN, the best at each charge that the defect held. A relaxation stops, often at its first step in the second functional, once it is predicted to gain under 4 meV more in the first or 8 meV in the second, and that gain is counted. One that runs out of steps may have up to 50 meV left. The size correction (after Kumagai and Oba) uses a static permittivity of 16 to 33 by axis. Of two sites it is on the one that is lowest at a charge of +2, by 1.16 eV in PBEsol. Its other charges were started only there, and on another site its levels may differ.", "VASP then ran HSE06 on three of the defect's structures and on the perfect cell, with the atoms held. Those are the states that were stable in r²SCAN or might become so, and the hybrid hasn't tested any other charge. The valence-band top is the perfect cell's highest level, moved by r²SCAN's step from its k-point to the true top, and the gap of 3.0 eV is HSE06's by our DFT code.", "As the Fermi level rises through the gap, the defect's charge seems to go from +2 to 0. (+2/0) lies 1.62 eV above the valence-band top and 1.41 eV below the conduction-band bottom. It takes more than one electron at once (negative U), and there the charge +1 lies 0.18 eV higher. No negative state was found to be stable in the gap.", "Counting from the valence-band top, the study from r²SCAN's energies, in the same gap, has (+2/0) at 1.55 eV.", "At a charge of +2, its nearest Ga (at first 2.25 Å away) moves about 0.15 Å outwards. At a charge of 0, its nearest Ga (at first 2.25 Å away) moves about 0.45 Å inwards.", "Much of the conduction-band bottom lies on La, whose 4f levels r²SCAN misplaces, so the defect's levels are less sure than usual. No run was made at a negative charge, since the search stops where PBEsol shows no level of the defect's own for more electrons, so such a state isn't ruled out.", "The study in r²SCAN has these doubts, which the hybrid hasn't tested. With the Fermi level at the conduction-band bottom, O on S's site and a distant vacancy of O together cost 0.6 eV less, so there this vacancy may turn into such a pair. A separate search, for the crystal's doping limits, found this defect lower, with a formation energy at the valence-band top of 7.10 eV at a charge of −2, though perhaps on another site. So a stable charge or a level may be missing or wrong here.", "HSE06 often makes so wide a gap too narrow, by a few tenths of an eV or, in the widest, by over 2 eV, so levels may lie further from one edge or both than is given, and one just inside the true gap may be missed.", "The remaining notes are on the crystal's structure and ground state.", "The crystal lies 13 meV per atom above another structure of this formula, one built by analogy with a form of LaGaOSe₂, in space group Pca2_1."]}, "run_times": {"this_property": ["Our DFT code, r²SCAN single point (20 atoms, 24 k-points): 19 s on 4 vCPUs (Intel Xeon).", "Our DFT code, HSE06 single point with band energies (20 atoms, 24 k-points, bands at 3 k-points): 2.1 min on 16 vCPUs (AMD EPYC).", "Our DFT code, r²SCAN single point with band energies (20 atoms, 64 k-points, bands at 4 k-points): 35 s on 4 vCPUs (Intel Xeon).", "Our DFT code, r²SCAN DFPT Γ-point phonons, permittivity and Born charges with their ground state (20 atoms, 48 k-points, further k-points of its own for the field's response): 75 s on 16 vCPUs (AMD EPYC).", "pydefect, finite-size charge corrections, 9 runs: 2 to 3 s each on 4 vCPUs, summing to 24 s.", "Its runs, timed or not, include those on the perfect crystal, and the semilocal search for the defect's structures."]}}